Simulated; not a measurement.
{"formula": "Ba5In2Sb6", "space_group": "Pbam", "property": "relaxed structure and formation energy", "method": {"name": "r²SCAN+rVV10", "program": "dft", "known_error": "On compounds with a large volume per atom in our tests, it missed measured formation enthalpies by 0.06 eV per atom and volumes by 1.7% on average. Its competing phases and elements may have used one too. Put on one zero, their energies agreed within 0.13 meV per atom in nine of ten, but about one magnetic run in fifty ended in another state."}, "notes": ["A learned potential took the relaxation's first steps, and DFT finished it. No distortion of lower symmetry was looked for, except any that an order of spins or orbitals brings, so the crystal may be unstable against one.", "The values with spin–orbit coupling rest on a further run, with no atom moved. All the others leave it out.", "The hull is built from a list of measured and predicted phases of these elements, in the same method. Most of those were relaxed by a learned potential and then loosely by DFT, which in a few left the potential's cell as it was.", "A label such as Ba1 counts that element's sites, in the structure's order.", "The formation energy is relative to bcc Ba, fcc In and rhombohedral Sb.", "Our list of phases has no other structure of this formula, so none was compared."], "caution": "Some of these results are doubtful; see the notes after them.", "values": {"formation_energy_eV_per_atom": -1.053, "energy_above_hull_meV_per_atom": 0, "cohesive_energy_eV_per_atom": 3.61, "band_gap_eV": 0.2, "gap_is_direct": true, "least_direct_gap_eV": 0.2, "density_g_per_cm3": 5.53, "volume_Å3_per_atom": 38.01, "magnetic_order": "none", "formation_energy_with_spin_orbit_eV_per_atom": -1.056, "band_gap_with_spin_orbit_eV": 0.14, "least_direct_gap_with_spin_orbit_eV": 0.14, "dimensions_of_bonding": 3, "is_polar": false, "nearest_neighbours_Å": {"In–Sb": 2.87, "Sb–Sb": 2.87, "Ba–Sb": 3.5}, "neighbours": {"Ba1": "6 Sb (4 at 3.52 and 2 at 3.56 Å) and 2 Ba at 4.04 Å", "Ba2": "6 Sb at 3.50 to 3.53 Å, 2 Ba at 4.04 and 4.23 Å and 2 In at 4.06 Å", "Ba3": "7 Sb at 3.53 to 3.78 Å, 2 In at 3.82 Å and 1 Ba at 4.23 Å", "In": "4 Sb (1 at 2.87, 2 at 2.90 and 1 at 3.10 Å) and 4 Ba (2 at 3.82 and 2 at 4.06 Å)", "Sb1": "2 In at 2.90 Å (111° apart) and 4 Ba at 3.50 to 3.78 Å", "Sb2": "1 Sb at 2.87 Å, 1 In at 3.10 Å (Sb–Sb–In 118°) and 6 Ba (2 at 3.53, 2 at 3.62 and 2 at 3.66 Å)", "Sb3": "1 In at 2.87 Å and 6 Ba (2 at 3.51, 2 at 3.52 and 2 at 3.53 Å)"}, "lowest_mixture_of_other_formulas": [{"formula": "Ba5In4Sb6", "space_group": "Pmmn", "share_of_atoms": 0.385, "formation_energy_eV_per_atom": -0.953, "structure_is_from": "the Materials Project"}, {"formula": "Ba3InSb3", "space_group": "Pnma", "share_of_atoms": 0.359, "formation_energy_eV_per_atom": -1.121, "structure_is_by_analogy": true}, {"formula": "Ba2Sb3", "space_group": "P2_1/c", "share_of_atoms": 0.256, "formation_energy_eV_per_atom": -1.057, "structure_is_from": "the Materials Project"}], "energy_above_that_mixture_meV_per_atom": -13}, "measured": ["Measured: density 5.59 g/cm³ (orthorhombic, calculated from lattice parameters)."], "structure": {"cell": {"a": 13.413, "b": 15.351, "c": 4.8}, "sites": [["Ba", "2a", 0, 0, 0], ["Ba", "4g", 0.0872, 0.2517, 0], ["Ba", "4g", 0.1724, 0.5168, 0], ["In", "4h", 0.1733, 0.7108, 0.5], ["Sb", "4g", 0.1631, 0.8169, 0], ["Sb", "4h", 0.0141, 0.4075, 0.5], ["Sb", "4h", 0.1574, 0.0965, 0.5]], "relaxed_in": "r²SCAN+rVV10", "before_relaxation": {"source": "a calculated one from the Materials Project", "space_group": "Pbam", "cell": {"a": 13.543, "b": 15.513, "c": 4.849}, "sites": [["Ba", "2a", 0, 0, 0], ["Ba", "4g", 0.0871, 0.2523, 0], ["Ba", "4g", 0.1721, 0.5176, 0], ["In", "4h", 0.174, 0.711, 0.5], ["Sb", "4g", 0.1628, 0.8159, 0], ["Sb", "4h", 0.0134, 0.4078, 0.5], ["Sb", "4h", 0.1576, 0.0973, 0.5]]}}, "notes_on_the_results": {"notes": ["With a gap as narrow as this crystal's, r²SCAN+rVV10 can put the wrong valley lowest, as it does in Ge.", "The relaxed crystal is itself among the listed phases, one from the Materials Project, and the Materials Project or the COD lists a sample in its space group.", "No moments survive from a start with parallel spins.", "The band gap is direct, at a point near k = (0, 0.41, 0). Here k is in the reciprocal axes of the conventional cell.", "Its band edges weren't searched for again with spin–orbit coupling, so its gap with that may be too wide. Spin–orbit coupling changes the gap little, and narrows the direct gaps little on average, so the bands are taken not to be inverted by it.", "In r²SCAN+rVV10, a gap as narrow as this crystal's is often half the real one, or less."]}, "run_times": {"relaxation_and_ground_state": ["The learned potential PET-MAD, first guess at the structure, which DFT may not use (26 atoms): 11 s on 4 vCPUs (Intel Xeon).", "r²SCAN+rVV10 single point (26 atoms, 12 k-points, spin-polarised): 20 s on 16 vCPUs (AMD EPYC).", "r²SCAN+rVV10 single point (26 atoms, 12 k-points): 36 s on 4 vCPUs (AMD EPYC).", "r²SCAN+rVV10 relaxation, 2 runs (26 atoms): 20 s (48 k-points, 2 steps) and 28 s (20 k-points, 6 steps) on 16 vCPUs (AMD EPYC).", "r²SCAN+rVV10 single point with band energies, 4 runs (26 atoms, 24 k-points): from 22 s (bands at 14 k-points) to 44 s (bands at 62 k-points) on 16 vCPUs (AMD EPYC), summing to 1.9 min.", "r²SCAN+rVV10+SOC single point with band energies (26 atoms, 12 k-points, bands at 12 k-points): 56 s on 16 vCPUs (AMD EPYC).", "Together these used 67 vCPU-minutes."]}}